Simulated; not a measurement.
{"formula": "RuP2", "space_group": "Pnnm", "property": "Raman spectrum", "method": {"name": "harmonic modes at Γ, from force constants, Born charges and Raman tensors by perturbation theory in r²SCAN, with Placzek's formula for a powder's areas at 532 nm and 300 K, off resonance", "program": "The DFT code, with our own scripts for the modes, their symmetries and their areas", "known_error": "In our tests on 40 insulators, half of 110 measured Raman lines were met within 1.4%, and nine in ten within 7%; the line of largest area was the one that is measured strongest in 8 of 10 crystals (whose spectra we took from memory), and no efficiency was set against a measured one."}, "notes": ["Strongest means of largest area. Widths aren't calculated, and a narrow line may stand taller.", "Only a few kinds of bond are examined in naming a mode's motion, so it may also stretch others."], "caution": "Some of these results are doubtful; see the notes after them.", "structure": {"cell": {"a": 5.116, "b": 5.902, "c": 2.896}, "sites": [["Ru", "2a", 0, 0, 0], ["P", "4g", 0.1628, 0.3736, 0]], "relaxed_in": "r²SCAN", "starting_structure": "a measured one from the Crystallography Open Database"}, "values": {"lines_allowed_by_symmetry": 6, "strongest_line_cm-1": 445, "strongest_line_percent_of_area": 83, "strongest_line_efficiency_1e-9_per_cm_per_sr": 10000, "total_efficiency_1e-9_per_cm_per_sr": 12000, "lines": [{"frequency_cm-1": 266, "symmetry": "B2g", "area_percent_of_strongest": 7, "kinetic_energy_and_motion": "P 100%"}, {"frequency_cm-1": 277, "symmetry": "B3g", "area_percent_of_strongest": 7, "kinetic_energy_and_motion": "P 100%"}, {"frequency_cm-1": 423, "symmetry": "Ag", "area_percent_of_strongest": 4, "kinetic_energy_and_motion": "P 100%; stretches Ru–P"}, {"frequency_cm-1": 445, "symmetry": "Ag", "area_percent_of_strongest": 100, "kinetic_energy_and_motion": "P 100%; stretches P–P"}, {"frequency_cm-1": 488, "symmetry": "B1g", "area_percent_of_strongest": 2, "kinetic_energy_and_motion": "P 100%; stretches P–P"}, {"frequency_cm-1": 507, "symmetry": "B1g", "area_percent_of_strongest": "<1", "kinetic_energy_and_motion": "P 100%; stretches Ru–P"}], "optical_modes_by_where_symmetry_allows_them": {"Raman": "2Ag + 2B1g + B2g + B3g", "infrared": "B1u + 3B2u + 3B3u", "neither Raman nor infrared": "2Au"}, "mean_electronic_permittivity": 17.4}, "ground_state": {"method": "r²SCAN", "program": "dft", "energy_above_hull_meV_per_atom": 0, "magnetic_order": "none"}, "notes_on_the_results": {"notes": ["In the vibration at 445 cm⁻¹, with the largest move of an atom taken as 0.1 Å, the first-order changes of length include +0.20 Å for P–P (2.24 Å long) and −0.05 to −0.02 Å for Ru–P (2.36 to 2.37 Å long).", "With a least direct gap of only 1.12 eV in r²SCAN, the Raman strengths are rough, and in our test a gap of 1.2 eV gave ZnO the wrong strongest line. They grow fast as a gap narrows, so any error in the gap shows in them, and a laser of 2.33 eV that is near the real gap, or above it, gives other strengths, by resonance.", "A separate calculation of its harmonic spectrum, by frozen waves, found no imaginary mode at its own wavevectors.", "The remaining notes are on the crystal's structure and ground state.", "At its size, the gap in r²SCAN is typically 20 to 40% too narrow, by our tests, and can be under half the real one."]}, "run_times": {"this_property": ["r²SCAN DFPT Γ-point phonons, permittivity and Born charges with their ground state (6 atoms, 270 k-points, further k-points of its own for the field's response): 18 s on 16 vCPUs (AMD EPYC).", "r²SCAN DFPT Raman tensors and χ⁽²⁾ with their ground state (6 atoms, 160 k-points, 546-point k-mesh for the density and further k-points of its own for the field's response): 81 s on 16 vCPUs (AMD EPYC).", "Together these used 26 vCPU-minutes."]}}